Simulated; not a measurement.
{"formula": "Sr3Al2Sn0.5Si1.5", "space_group": "Immm", "property": "random alloy", "of": {"alloy": "Sr3Al2(Sn1-xSix)2", "x": 0.75}, "method": {"name": "r²SCAN on a special quasirandom cell of 56 atoms, at 0 K and without the entropy of mixing", "program": "The DFT code, and icet 4.0 for the arrangement", "known_error": "We have no test on such alloys, and in our tests on eight alloys of two metals, the mixing energy missed the measured or fitted one by 17 meV per atom on average, and by 48 in Cu–Au."}, "notes": ["Neither end member was found to have moments, and the cell was calculated without spin.", "The cell holds only 4 Sn atoms, so it is a rough stand-in for a random alloy.", "The distances are means over each shared site's 2 nearest atoms.", "r²SCAN puts grey tin, the reference for Sn, about 0.1 eV per atom too far below white tin, the metal (against the real difference in Mehl et al., arXiv:2010.07168). So a metal's formation energy can be about 0.1 eV too high for each Sn atom, as our fit to measured intermetallics also finds, with a wide scatter. That changes its energy above the hull only where elemental Sn is a competing phase."], "values": {"mixing_energy_meV_per_atom": 6.7, "interaction_parameter_eV_per_shared_site": 0.125, "formation_energy_eV_per_atom": -0.51, "density_g_per_cm3": 3.43, "volume_Å3_per_atom": 28.95, "volume_above_vegards_law_percent": 0.1, "mean_nearest_neighbour_distances_Å": {"Al–Sn": 2.7, "Al–Si": 2.52}}, "structure": {"cell": {"a": 4.275, "b": 4.887, "c": 19.398}, "sites": [["Sr", "2a", 0, 0, 0], ["Sr", "4j", 0.5, 0, 0.1842], ["Al", "4i", 0, 0, 0.4342], [{"Sn": 0.25, "Si": 0.75}, "4j", 0.5, 0, 0.3608]], "relaxed_in": "r²SCAN", "starting_structure": "one between the relaxed Sr3Al2Sn2 and Sr3Al2Si2, both begun in the structure of Sr3Al2Sn2, which is a measured one from the Crystallography Open Database"}, "ground_state": {"method": "r²SCAN", "program": "dft", "energy_above_hull_meV_per_atom": 7}, "notes_on_the_results": {"notes": ["The mixing energy takes the end members on the cell's own k-points, and would be 6.6 meV per atom with them on their usual meshes. In our tests on small cells of metals, the k-points left errors of up to 4 meV per atom in the mixing energy.", "The structure is the supercell's average, in Sr3Al2Sn2's symmetry, and the atoms lie up to 0.14 Å from its sites. A learned potential took the relaxation's first steps, and DFT finished it.", "The formation energy is relative to fcc Sr (ferromagnetic in r²SCAN, unlike the real metal; the moments lower that metal by about 8 meV per Sr atom), fcc Al, diamond Si and grey Sn."]}, "run_times": {"this_property": ["r²SCAN single point, 4 runs (7 atoms): from 10 s (48 k-points, spin-polarised) to 18 s (160 k-points, spin-polarised, light settings) on 4 vCPUs (AMD EPYC), summing to 53 s.", "r²SCAN relaxation (7 atoms, 160 k-points, 5 steps): 8 s on 16 vCPUs (AMD EPYC).", "r²SCAN single point with band energies (7 atoms, 200 k-points, bands at 220 k-points): 18 s on 16 vCPUs (AMD EPYC).", "r²SCAN single point with density of states (7 atoms, 144 k-points, 1,152-point k-mesh for the density of states): 9 s on 16 vCPUs (AMD EPYC).", "r²SCAN+SOC single point with density of states (7 atoms, 144 k-points, 1,152-point k-mesh for the density of states): 23 s on 16 vCPUs (AMD EPYC).", "The learned potential PET-MAD, first guess at the structure, which DFT may not use (7 atoms): 11 s on 4 vCPUs (Intel Xeon).", "r²SCAN single point, 6 runs (7 atoms): from 8 s (48 k-points, spin-polarised) to 44 s (512 k-points) on 4 vCPUs (AMD EPYC), summing to 2.0 min.", "r²SCAN single point (56 atoms, 64 k-points): 2.0 min on 16 vCPUs (AMD EPYC).", "r²SCAN relaxation, 2 runs (5 steps): 8 s (7 atoms, 200 k-points) and 2.1 min (56 atoms, 36 k-points) on 16 vCPUs (AMD EPYC).", "r²SCAN single point with band energies (7 atoms, 240 k-points, bands at 186 k-points): 9 s on 16 vCPUs (AMD EPYC).", "The learned potential PET-MAD, relaxations of the shaken end members, with the choice of their supercell (56 atoms): 25 s on 4 vCPUs (Intel Xeon).", "icet and the learned potential PET-MAD, search for a special quasirandom structure, and its relaxation to start DFT from (56 atoms): 27 s on 4 vCPUs (Intel Xeon).", "Together these used 1.7 vCPU-hours.", "Of these, the runs added for a random alloy's supercell (methods run: r²SCAN, a learned potential) used 92 vCPU-minutes.", "A calculation may also rest on runs that weren't added for it.", "Its runs, timed or not, include those on its pure end members."]}}